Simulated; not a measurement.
{"formula": "Na2NbF7", "space_group": "C2/c", "property": "orbital make-up of the electronic states", "method": {"name": "r²SCAN, with Löwdin's projections of the states", "program": "our DFT code", "known_error": "In our tests on 61 crystals, our DFT code and VASP agreed within 0.05 eV on a centre and 1 point on a share nine times in ten, but another choice of orbitals often changes a share by 10 to 60% of itself, and typically moves a centre by 0.1 eV, or by 0.3 for an early metal's d and 0.7 for a metal's p."}, "notes": ["Our DFT code projects the states on free atoms' orbitals, made orthogonal by Löwdin's method, and our own script averages over energy, so counts and shares are approximate.", "A shell's centre is the mean energy of the middle 80% of its filled states, over all its element's atoms, and its marks are the means around their 10% and 90% points. Its count includes its share of the bonds, so a formally empty shell has one too.", "What a shell has below the lowest energy that is counted, as in the 2s bands of N, O and F, is left out, so its count can be short.", "Energies are from the valence-band top, and states are counted down to −12 eV. A shell may have gaps between its marks, so its centre is a mean and needn't be a level. Weight in a distant band can pull a mark far out, and the centre too.", "The shares of the highest filled and the lowest empty state are means over any states that are degenerate with them. Those within 0.3 eV can differ, since a flatter band nearby can outweigh that state.", "The rest of the states lies in shells that aren't named, such as most elements' outer s, or in no orbital, as between the atoms. Most metals' empty p shells aren't projected on, so their neighbours' counts and shares take in part of that weight.", "The remaining notes are on the crystal's structure and ground state.", "The gap of a halide in r²SCAN is typically 25 to 35% too narrow, by our tests."], "values": {"filled_shells": {"Nb 4d": {"electrons_per_atom": 2.1, "centre_eV": -3.42, "lower_mark_eV": -3.8, "upper_mark_eV": -2.7}, "F 2p": {"electrons_per_atom": 5.6, "centre_eV": -1.6, "lower_mark_eV": -3.5, "upper_mark_eV": -0.2}}, "shares_within_0.3_eV_of_the_valence_band_top_percent": {"F 2p": 100}, "shares_within_0.3_eV_of_the_conduction_band_bottom_percent": {"Nb 4d": 72, "F 2p": 22, "the rest": 6}, "shares_of_the_highest_filled_state_percent": {"F 2p": 100}, "shares_of_the_lowest_empty_state_percent": {"Nb 4d": 73, "F 2p": 19, "the rest": 7}}, "structure": {"cell": {"a": 12.255, "b": 6.227, "c": 8.457, "beta": 126.19}, "sites": [["Na", "8f", 0.1863, 0.0806, 0.2866], ["Nb", "4e", 0, 0.6207, 0.25], ["F", "4e", 0, 0.9432, 0.25], ["F", "8f", 0.0801, 0.3182, 0.0229], ["F", "8f", 0.1215, 0.3751, 0.3833], ["F", "8f", 0.1633, 0.2974, 0.7721]], "relaxed_in": "r²SCAN", "starting_structure": "a calculated one from the Alexandria database"}, "ground_state": {"method": "r²SCAN", "program": "our DFT code", "energy_above_hull_meV_per_atom": 4, "magnetic_order": "none"}, "run_times": {"this_property": ["Our DFT code, r²SCAN single point with density of states (20 atoms, 5×5×5 k-mesh, 11×11×11 k-mesh for the density of states): 89 s on 16 vCPUs (Intel Xeon)."]}}